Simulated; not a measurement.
{"material": "amorphous SiO₂/largely crystalline HfO₂ with an oxide layer of 75% Ti and 25% Pr", "family": "dipole layers between amorphous silica and largely crystalline hafnia", "design": {"dopant": "Ti", "codopant": "Pr", "share": 25}, "added_cations_1e14_per_cm2": {"Pr": 1.81, "Ti": 5.44}, "method": "Learned potentials made this structure. NEP89 quenched the two films, and PET-MAD relaxed them, and then, with every mass set to 25 u, melted the middle of the stack at 5000 K, held it at 3200 K for 4.5 ps, cooled it to 1400 K in 9 ps and then to 100 K, and relaxed it. r²SCAN in our DFT code at 500 eV (PAW, Γ point, dipole correction) then relaxed it for up to 12 steps, towards 0.12 eV/Å. Atoms tagged 0 stayed where the potentials put them, and those tagged 2 moved as one body. The undoped stacks' and crystalline oxides' values were calculated beforehand in our DFT code, with the same PAW files. A threshold shift is the vacuum step of a blank, which is the same stack with a layer of HfO₂, less this stack's. The learned potential is poor for open 4f shells, so it melted La in place of Pr, and only the DFT relaxation tells the two apart. There Pr is trivalent, with its 4f electrons held in the core, so their levels are left out of the gap.", "check_against_measurements": "This method missed its check: for six elements, differences between mean shifts were 0.32 V off, where 0.25 was allowed and predicting no change gives 0.44. That supports a large change's direction, and not its size. The other quantities are unchecked. No measured shift was compared for Pr. Measured with Ti alone, in other stacks: about +0.25 V for 1 nm of its oxide (Maeng et al., Applied Physics Letters 96, 082905, 2010).", "limits": "There is no silicon channel, gate metal or fixed charge, and the layer was put at the interface by hand. The potentials have no explicit long-range electrostatics. PET-MAD's energies favour large dipoles more than r²SCAN's do, so it probably exaggerates differences between layers. The slab's free faces can set its gap. The melt's height is fixed by an assumed volume for each oxide, which the added thickness mostly repeats.", "note": "This is one small glass. Its step scatters from glass to glass by 0.6 to 1.2 V, depending on the layer, so only the mean of many is a prediction. A state's shares are as our DFT code divides it among the atoms, and another division would give other shares.", "caution": "Some of these results are doubtful; see the notes after them.", "zero_of_the_shifts": "The blank only adds HfO₂ to HfO₂, which should shift nothing, yet its vacuum step lies 0.26 ± 0.05 V from that of the stack with no layer, for an unknown cause. So the zero of these shifts is unsure by about that much, and those from the blank were mostly more negative than the measured ones. This layer's mean shift is negative from the blank and positive from the stack with no layer, so the calculation doesn't show which way it moves a threshold.", "threshold_shift_of_all_cells_V": {"mean": -0.144, "standard_error": 0.068, "cells": 127, "mean_from_the_stack_with_no_layer": 0.122}, "r2SCAN": {"vacuum_step_hafnia_less_silica_eV": -0.821, "slab_gap_eV": 3.13, "highest_filled_state_shares": {"O": 0.96, "Si": 0.0, "Hf": 0.04, "Ti": 0.0, "Pr": 0.0}, "lowest_empty_state_shares": {"O": 0.2, "Si": 0.01, "Hf": 0.01, "Ti": 0.78, "Pr": 0.0}, "threshold_shift_V": -1.001, "largest_force_left_eV_per_angstrom": 0.25, "dopants": {"Pr": {"effective_coordination_number": 6.43, "oxygen_bond_angstrom": 2.451, "share_of_its_oxygens_on_Si": 0.23, "share_of_its_oxygens_on_Hf": 0.62}, "Ti": {"effective_coordination_number": 4.13, "oxygen_bond_angstrom": 1.874, "share_of_its_oxygens_on_Si": 0.41, "share_of_its_oxygens_on_Hf": 0.5}}, "Si_O_Si_bridges": 41, "oxygens_on_one_Si": 14, "O_O_bonds": 0}, "structure_from_the_learned_potentials": {"cell_angstrom": [10.5, 10.5, 29.0], "elements": "O O Si O O O O O O Si Si Si Si O O Si O Si O O O Si Si O O Si O O Si O O O O Si O Si Si O O Si O O O O O O O O Si O O O Si O O O O Si Si Si Si O Si Si O O O O O Si O O Hf O O Hf O Hf Hf O O O Hf Hf O O Hf O Hf O Hf O O O Hf O Hf O O O O O Hf O O O O O O O O O O O O O O O O Hf O O Hf Hf O O O Hf O O Hf Hf O O O Hf O O Hf Hf O Hf Hf Hf O O O O Ti O O O Pr Ti O Ti Ti O Ti O O O O Ti O O Pr", "tags": "11001001010010001110111011101010100111100110100101100101011000010011101021212121212121112222221211111221222211121111211111121122221122221221212211111111111111111111111", "positions_angstrom": [[2.822, 2.426, 12.236], [4.288, 8.228, 9.979], [0.344, 5.976, 6.219], [9.718, 9.804, 5.408], [6.643, 4.539, 10.526], [4.152, 6.838, 7.906], [7.251, 0.693, 5.292], [9.131, 4.473, 10.568], [0.529, 8.757, 7.527], [7.558, 2.18, 12.965], [0.458, 9.596, 8.899], [3.5, 6.407, 6.479], [1.401, 5.606, 11.235], [6.832, 5.11, 6.77], [0.654, 3.058, 7.951], [5.507, 4.121, 6.638], [6.662, 10.264, 9.801], [9.712, 7.81, 11.003], [7.799, 6.008, 8.917], [6.113, 8.684, 7.912], [4.515, 3.144, 10.585], [5.29, 4.233, 9.683], [7.937, 5.529, 10.433], [4.323, 5.068, 6.022], [3.82, 8.67, 13.388], [2.911, 3.056, 10.744], [6.192, 3.091, 12.943], [5.189, 3.599, 8.146], [0.839, 2.065, 9.209], [5.562, 2.706, 5.766], [7.552, 1.164, 11.687], [8.28, 10.356, 7.496], [4.95, 0.67, 11.836], [6.818, 10.139, 8.179], [4.544, 0.043, 5.376], [2.031, 4.439, 15.5], [6.436, 0.039, 11.391], [10.039, 8.546, 12.432], [9.679, 8.914, 9.785], [5.759, 1.071, 5.929], [3.595, 9.379, 7.526], [3.336, 4.937, 14.643], [4.442, 5.577, 9.868], [9.48, 6.137, 7.149], [1.631, 2.941, 15.122], [8.721, 3.647, 7.5], [3.735, 7.748, 5.517], [1.648, 9.418, 9.993], [0.486, 8.895, 5.892], [2.388, 1.918, 9.713], [0.35, 6.678, 10.632], [1.92, 6.02, 6.697], [4.563, 8.34, 8.33], [5.418, 4.22, 16.045], [1.916, 9.595, 5.448], [5.245, 6.8, 12.006], [0.292, 7.362, 5.323], [4.134, 6.805, 10.836], [9.712, 8.546, 14.069], [8.717, 0.44, 6.024], [3.476, 9.358, 5.898], [0.119, 4.393, 5.741], [10.071, 3.192, 6.735], [9.942, 3.565, 11.618], [9.642, 1.796, 6.022], [0.574, 0.648, 8.523], [2.681, 6.584, 11.569], [6.526, 9.231, 12.366], [4.622, 6.447, 17.704], [8.234, 5.179, 7.637], [8.971, 2.999, 12.777], [5.866, 0.78, 7.526], [6.724, 5.908, 22.181], [0.74, 1.146, 17.109], [4.975, 7.022, 21.89], [4.897, 5.116, 19.253], [6.723, 4.535, 23.653], [2.258, 1.181, 15.688], [1.477, 3.244, 23.281], [7.38, 5.637, 16.908], [3.226, 4.536, 23.652], [6.505, 0.296, 19.962], [8.475, 8.495, 23.277], [7.871, 0.335, 15.895], [1.478, 9.75, 21.694], [1.813, 9.488, 18.672], [9.619, 2.119, 18.082], [7.194, 8.29, 19.346], [3.224, 5.908, 22.179], [3.224, 9.785, 23.653], [10.225, 0.662, 22.177], [10.225, 4.538, 23.654], [3.225, 2.094, 23.708], [6.725, 7.344, 23.706], [1.262, 7.97, 19.895], [1.476, 4.499, 21.697], [1.418, 4.791, 18.891], [10.175, 0.735, 19.886], [1.86, 10.403, 14.008], [3.131, 7.31, 15.792], [3.252, 1.499, 17.534], [8.473, 4.5, 21.698], [8.475, 3.244, 23.281], [0.193, 6.024, 20.066], [10.225, 2.096, 23.705], [3.224, 7.344, 23.704], [4.975, 1.773, 21.891], [10.225, 7.347, 23.705], [8.321, 6.915, 11.206], [2.48, 4.606, 17.095], [10.341, 5.152, 17.618], [8.473, 9.749, 21.693], [3.547, 7.965, 19.76], [8.262, 3.5, 18.651], [4.803, 9.642, 18.165], [3.444, 0.893, 20.042], [8.474, 7.024, 21.889], [3.08, 5.372, 19.978], [6.472, 5.882, 20.074], [8.51, 9.829, 19.556], [5.44, 3.302, 18.658], [9.274, 7.426, 16.866], [7.02, 3.457, 17.042], [6.725, 0.659, 22.18], [5.792, 6.894, 14.828], [6.286, 1.447, 16.995], [10.224, 9.788, 23.647], [1.476, 8.495, 23.277], [4.975, 9.746, 21.696], [1.476, 1.776, 21.89], [5.38, 8.863, 19.881], [1.741, 0.96, 18.962], [4.976, 4.497, 21.695], [6.726, 2.094, 23.707], [6.726, 9.786, 23.652], [4.976, 8.492, 23.279], [0.86, 2.912, 19.046], [8.475, 1.775, 21.889], [3.225, 0.659, 22.181], [3.319, 8.245, 17.644], [1.475, 7.024, 21.888], [5.002, 1.266, 18.518], [10.224, 5.91, 22.181], [4.976, 3.243, 23.279], [2.106, 4.411, 10.335], [8.645, 0.305, 17.836], [0.79, 5.455, 15.202], [1.57, 7.051, 18.041], [4.55, 5.72, 15.808], [4.08, 1.559, 14.538], [9.888, 8.42, 19.667], [8.548, 7.408, 14.302], [8.538, 6.134, 18.986], [5.513, 7.991, 13.311], [0.564, 4.602, 12.243], [0.35, 6.561, 16.567], [7.611, 7.269, 15.888], [0.058, 2.393, 10.622], [4.588, 2.183, 13.029], [7.043, 8.962, 16.141], [7.324, 1.298, 14.266], [8.635, 2.407, 16.323], [0.621, 8.055, 14.826], [2.401, 8.708, 14.756], [9.28, 9.936, 14.73], [2.818, 9.688, 16.229], [2.628, 10.263, 11.752]]}, "structure_after_r2SCAN": {"cell_angstrom": [10.5, 10.5, 29.0], "elements": "O O Si O O O O O O Si Si Si Si O O Si O Si O O O Si Si O O Si O O Si O O O O Si O Si Si O O Si O O O O O O O O Si O O O Si O O O O Si Si Si Si O Si Si O O O O O Si O O Hf O O Hf O Hf Hf O O O Hf Hf O O Hf O Hf O Hf O O O Hf O Hf O O O O O Hf O O O O O O O O O O O O O O O O Hf O O Hf Hf O O O Hf O O Hf Hf O O O Hf O O Hf Hf O Hf Hf Hf O O O O Ti O O O Pr Ti O Ti Ti O Ti O O O O Ti O O Pr", "tags": "11001001010010001110111011101010100111100110100101100101011000010011101021212121212121112222221211111221222211121111211111121122221122221221212211111111111111111111111", "positions_angstrom": [[2.934, 2.303, 12.136], [4.344, 8.243, 9.986], [0.344, 5.976, 6.219], [9.718, 9.804, 5.408], [6.78, 4.457, 10.498], [4.152, 6.838, 7.906], [7.251, 0.693, 5.292], [9.268, 4.41, 10.431], [0.529, 8.757, 7.527], [7.831, 2.14, 12.861], [0.458, 9.596, 8.899], [3.5, 6.407, 6.479], [1.591, 5.59, 11.092], [6.832, 5.11, 6.77], [0.654, 3.058, 7.951], [5.507, 4.121, 6.638], [6.743, 10.256, 9.776], [9.943, 7.689, 10.849], [7.807, 6.012, 8.918], [6.113, 8.684, 7.912], [4.636, 3.155, 10.611], [5.403, 4.219, 9.672], [8.062, 5.468, 10.4], [4.323, 5.068, 6.022], [4.291, 8.574, 13.077], [3.032, 2.985, 10.678], [6.47, 3.035, 12.912], [5.189, 3.599, 8.146], [0.948, 2.046, 9.168], [5.562, 2.706, 5.766], [7.796, 1.188, 11.547], [8.28, 10.356, 7.496], [5.182, 0.737, 11.77], [6.818, 10.139, 8.179], [4.544, 0.043, 5.376], [2.676, 4.069, 15.038], [6.624, 0.091, 11.359], [10.506, 8.346, 12.226], [9.706, 8.853, 9.732], [5.759, 1.071, 5.929], [3.595, 9.379, 7.526], [4.02, 4.221, 14.057], [4.592, 5.585, 9.812], [9.48, 6.137, 7.149], [2.044, 2.614, 14.972], [8.721, 3.647, 7.5], [3.735, 7.748, 5.517], [1.689, 9.422, 9.934], [0.486, 8.895, 5.892], [2.532, 1.899, 9.576], [0.574, 6.596, 10.332], [1.92, 6.02, 6.697], [4.563, 8.34, 8.33], [6.143, 3.976, 15.659], [1.916, 9.595, 5.448], [5.576, 6.726, 11.816], [0.292, 7.362, 5.323], [4.312, 6.791, 10.81], [10.266, 8.306, 13.84], [8.717, 0.44, 6.024], [3.476, 9.358, 5.898], [0.119, 4.393, 5.741], [10.071, 3.192, 6.735], [10.117, 3.593, 11.528], [9.642, 1.796, 6.022], [0.574, 0.648, 8.523], [2.868, 6.529, 11.554], [6.863, 9.242, 12.285], [5.348, 6.143, 17.244], [8.234, 5.179, 7.637], [9.182, 3.052, 12.717], [5.866, 0.78, 7.526], [7.544, 5.544, 21.792], [1.407, 0.714, 16.884], [5.795, 6.658, 21.5], [5.712, 4.867, 18.848], [7.542, 4.171, 23.264], [2.814, 0.853, 15.443], [2.296, 2.88, 22.892], [8.054, 5.31, 16.666], [4.046, 4.171, 23.262], [7.312, -0.056, 19.59], [9.295, 8.131, 22.887], [8.498, 0.108, 15.618], [2.298, 9.386, 21.305], [2.632, 9.154, 18.346], [10.361, 1.836, 17.767], [7.99, 7.956, 18.887], [4.044, 5.544, 21.789], [4.044, 9.421, 23.264], [11.045, 0.298, 21.788], [11.045, 4.174, 23.264], [4.045, 1.73, 23.318], [7.545, 6.98, 23.316], [2.059, 7.626, 19.523], [2.296, 4.135, 21.308], [2.228, 4.492, 18.44], [10.962, 0.396, 19.549], [2.313, 10.157, 13.795], [3.736, 6.991, 15.35], [3.925, 1.206, 17.242], [9.293, 4.136, 21.309], [9.295, 2.88, 22.891], [1.026, 5.642, 19.658], [11.045, 1.732, 23.316], [4.044, 6.98, 23.314], [5.795, 1.409, 21.501], [11.045, 6.983, 23.315], [8.564, 6.81, 11.185], [3.342, 4.399, 16.532], [11.139, 4.804, 17.166], [9.293, 9.385, 21.304], [4.393, 7.575, 19.327], [9.005, 3.226, 18.324], [5.54, 9.355, 17.781], [4.231, 0.53, 19.695], [9.294, 6.66, 21.5], [3.882, 5.008, 19.547], [7.291, 5.57, 19.69], [9.292, 9.478, 19.178], [6.166, 3.032, 18.295], [9.963, 7.078, 16.546], [7.764, 3.184, 16.724], [7.544, 0.295, 21.791], [6.367, 6.662, 14.558], [6.99, 1.184, 16.705], [11.044, 9.424, 23.257], [2.296, 8.13, 22.888], [5.794, 9.382, 21.306], [2.296, 1.412, 21.501], [6.188, 8.553, 19.461], [2.472, 0.622, 18.698], [5.796, 4.133, 21.306], [7.546, 1.73, 23.317], [7.545, 9.421, 23.262], [5.795, 8.128, 22.89], [1.648, 2.624, 18.639], [9.294, 1.411, 21.5], [4.044, 0.295, 21.792], [4.073, 7.936, 17.238], [2.294, 6.66, 21.499], [5.692, 0.986, 18.18], [11.044, 5.546, 21.792], [5.796, 2.879, 22.89], [2.282, 4.365, 10.246], [9.347, 0.041, 17.519], [1.579, 5.225, 14.739], [2.324, 6.733, 17.643], [5.134, 5.347, 15.46], [4.552, 1.426, 14.412], [10.691, 8.065, 19.281], [9.127, 7.149, 14.068], [9.355, 5.827, 18.626], [5.975, 7.876, 13.126], [0.706, 4.67, 12.121], [1.067, 6.276, 16.155], [8.201, 6.991, 15.629], [0.258, 2.392, 10.609], [4.746, 2.475, 13.076], [7.707, 8.691, 15.879], [7.801, 1.184, 14.124], [9.373, 2.123, 16.024], [1.172, 7.79, 14.556], [2.959, 8.444, 14.424], [9.866, 9.723, 14.444], [3.518, 9.384, 15.876], [2.989, 10.28, 11.556]]}, "notes_on_the_results": {"known_limit": "Where our DFT code holds a lanthanide's 4f shell in the core, it uses pslibrary's PAW files with an added f projector. That projector was set by agreement with VASP, so a repeat in VASP isn't wholly independent. "}, "run_times": ["melt and quench of 2 cells with the learned potential PET-MAD, 64 runs (167 atoms): 2,218 to 6,392 s each on 4 vCPUs (AMD EPYC, Intel Xeon).", "r²SCAN relaxation in our DFT code, 128 runs (167 atoms): 130 to 1,013 s each on 16 vCPUs (AMD EPYC, Intel Xeon).", "HSE06 single point in our DFT code, 4 runs (167 atoms): 500 to 757 s each on 16 vCPUs (AMD EPYC)."]}